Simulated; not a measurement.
{"formula": "MnHCl4", "space_group": "C2/c", "property": "band gap", "method": {"name": "HSE06, without phonons or spin–orbit coupling", "program": "dft", "known_error": "In our tests on 44 magnetic insulators of 3d metals, HSE06 missed the measured gap, mostly an edge of absorption, by 0.7 eV on average, and was usually too wide."}, "notes": ["Whether the gap is direct is judged in the zone of the magnetic cell, which is twice as large as the crystal's primitive cell and folds its bands.", "The remaining notes are on the crystal's structure and ground state.", "r²SCAN+U+rVV10 can choose the wrong magnetic order, or give one to a crystal that really has none."], "structure": {"cell": {"a": 5.643, "b": 17.145, "c": 5.972, "beta": 95.69}, "sites": [["Mn", "4e", 0, 0.056, 0.25], ["H", "4e", 0, 0.649, 0.25], ["Cl", "8f", 0.2326, 0.0515, 0.5806], ["Cl", "8f", 0.244, 0.347, 0.8954]], "relaxed_in": "r²SCAN+U+rVV10 (U = 1.7 eV on Mn)", "starting_structure": "a calculated one from the Alexandria database"}, "values": {"band_gap_eV": 1.69, "gap_type": "direct", "least_direct_gap_eV": 1.69, "sizes_of_the_largest_moments_within_atomic_spheres_μB": {"Mn": 3.71}}, "ground_state": {"method": "r²SCAN+U+rVV10", "program": "dft", "energy_above_hull_meV_per_atom": 63, "band_gap_eV": 0.66, "magnetic_order": "antiferromagnetic"}, "run_times": {"this_property": ["HSE06 single point with band energies (24 atoms, 12 k-points, bands at 8 k-points, spin-polarised): 52 s on 16 vCPUs (Intel Xeon)."]}}